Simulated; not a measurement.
{"formula": "TiTa3O6", "space_group": "R-3", "property": "large polarons", "method": {"name": "r²SCAN+U (U = 1.4 eV on Ti), by Fröhlich's model and Feynman's solution of it, from the band masses, the Born charges and the vibrations at Γ", "program": "dft", "known_error": "In our tests on six simple semiconductors and halides, the electrons' coupling lay within 20% of the value that follows from measurements in five (listed by Devreese, arXiv:cond-mat/0004497) and was half of it in CuCl (whose measured phonon we took from memory), and holes, edges of d or f bands and compounds of Pb, Bi or Po weren't tested."}, "notes": ["Spin–orbit coupling is left out. Where an edge is made of the levels of Ta, other than s levels, it can change that carrier's mass severalfold, and the other values change with the mass.", "Masses are in electron masses, at the polar phonons' energy from each band edge, and α is the Fröhlich coupling. The model leaves out short-range forces, which can trap a carrier whatever its α.", "Here k is in the reciprocal vectors of the cell that is given.", "The remaining notes are on the crystal's structure and ground state.", "In our tests on oxides, the gap in r²SCAN with a U missed measured ones by 0.5 eV on average, and was about as often too wide as too narrow."], "caution": "Some of these results are doubtful; see the notes after them.", "values": {"electron_frohlich_coupling": 1.87, "electron_polaron_binding_meV": 122, "electron_polaron_mass_m_e": 7.7, "hole_frohlich_coupling": 1.47, "hole_polaron_binding_meV": 96, "hole_polaron_mass_m_e": 4.1, "mean_longitudinal_polar_phonon_meV": 64}, "structure": {"cell": {"a": 7.911, "c": 14.429}, "sites": [["Ti", "6c", 0, 0, 0.2255], ["Ta", "18f", 0.0223, 0.2162, 0.4226], ["O", "18f", 0.0271, 0.2079, 0.6737], ["O", "18f", 0.0752, 0.2376, 0.1657]], "relaxed_in": "r²SCAN+U (U = 1.4 eV on Ti)", "starting_structure": "a guess, made by putting other elements into another crystal's structure, and relaxing or resizing it with learned potentials"}, "ground_state": {"method": "r²SCAN+U", "program": "dft", "energy_above_hull_meV_per_atom": 10, "magnetic_order": "none"}, "notes_on_the_results": {"notes": ["ε∞ is 9.40 and ε₀ is 21.1, and 1/ε∞ − 1/ε₀, as a mean over directions, is 0.0585. The longitudinal polar modes that screen most lie between 32 and 93 meV.", "Electrons, at the zone-boundary point k = (0, 0.5, 1): the conductivity mass is 4.7, and α uses ⟨√m⟩² = 4.5. Summed over the polar modes, α is 1.87, and with a mean phonon of 64 meV the length √(ħ/2mω) is 3.6 Å. The polaron is bound by 122 meV, and its mass is 7.7. With the band's anisotropy, the coupling adds to the polaron's mass, to first order, as α = 2.59 would in a round band. By direction and band, the masses run from about 1.3 to 14 or more, so one mass stands for them only roughly. So heavy a carrier, with so short a length, may really be a small polaron, which this model doesn't describe.", "Holes, at a point near k = (0, 0, 0.75): the conductivity mass is 2.9, and α uses ⟨√m⟩² = 2.9. Summed over the polar modes, α is 1.47, and with a mean phonon of 64 meV the length √(ħ/2mω) is 4.6 Å. The polaron is bound by 96.4 meV, and its mass is 4.1. With the band's anisotropy, the coupling adds to the polaron's mass, to first order, as α = 1.90 would in a round band. By direction and band, the masses run from about 1.5 to 14 or more, so one mass stands for them only roughly. So heavy a carrier, with so short a length, may really be a small polaron, which this model doesn't describe. The band is no ellipsoid, and by a rough estimate its warping could change the polaron's mass by a tenth to a fifth.", "Each band within 0.12 eV of an edge is calculated out to 0.4 Å⁻¹ from it, and interpolated smoothly between the calculated directions. The conductivity mass is from the carriers' mean squared speed in those bands, by Boltzmann's weights. Their kT is set to two fifths of the phonons' energy, so that a parabolic band's current would be carried at that energy.", "For the coupling and the range of masses, a band is taken as a parabola in each direction, which understates α and the polaron's mass where it flattens further out. Where it doesn't reach the phonons' energy, the parabola is fitted where it comes nearest to that, and is rough. In the coupling, a split-off band counts by its Boltzmann factor at 300 K, or is left out if it's over 0.04 eV away and flat in some direction. A polaron's mass is the conductivity mass times the factor that Feynman's whole solution gives for the ellipsoid that best fits its band.", "With so narrow a calculated gap, ε∞ and a light band's mass can be far off, and the polarons' values with them."]}, "run_times": {"this_property": ["r²SCAN+U DFPT Γ-point phonons, permittivity and Born charges with their ground state (20 atoms, 80 k-points, further k-points of its own for the field's response): 2.8 min on 16 vCPUs (Intel Xeon).", "r²SCAN+U single point with band energies, 2 runs (20 atoms, 162 k-points): 26 s (bands at 133 k-points) and 62 s (bands at 189 k-points) on 16 vCPUs (Intel Xeon).", "r²SCAN+U single point with band energies (20 atoms, 162 k-points, bands at 359 k-points): 3.6 min on 4 vCPUs (Intel Xeon).", "Together these used 82 vCPU-minutes."]}}